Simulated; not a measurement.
{"formula": "SiC2N6H12F6", "space_group": "C2/m", "property": "refractive index and optical absorption", "method": {"name": "r²SCAN+rVV10 by independent particles, moved to HSE06's gap, without excitons, local fields, phonons or spin–orbit coupling", "program": "dft", "known_error": "In our tests on three crystals of molecules or rare-gas atoms the refractive index was 6 to 9% too high, partly because their relaxed cells are denser than the measured ones."}, "notes": ["Local fields, which are strong in a molecule or a molecular ion, would lower the index most along its bonds, and can halve the birefringence.", "The onsets rest on HSE06's gap, which is too narrow in such crystals, and leave out excitons, which lower a real edge and so take back much of that error, or reverse it. In our two tests, that gap lay 0.3 and 0.4 eV above the measured edge of absorption.", "The remaining notes are on the crystal's structure and ground state.", "In a crystal of molecules, the gap in r²SCAN+rVV10 was typically 35 to 45% narrower than by G₀W₀ in our tests."], "structure": {"cell": {"a": 12.541, "b": 7.257, "c": 5.814, "beta": 114.97}, "sites": [["Si", "2a", 0, 0, 0], ["C", "4i", 0.2771, 0, 0.7273], ["N", "4i", 0.3817, 0, 0.7185], ["N", "8j", 0.2243, 0.1587, 0.7276], ["H", "8j", 0.0735, 0.3799, 0.2566], ["H", "8j", 0.1466, 0.159, 0.7421], ["H", "8j", 0.232, 0.2208, 0.2527], ["F", "4i", 0.1481, 0, 0.1678], ["F", "8j", 0.0131, 0.1656, 0.8073]], "relaxed_in": "r²SCAN+rVV10", "starting_structure": "a measured one from the Crystallography Open Database"}, "values": {"refractive_index_at_long_wavelengths": 1.48, "electronic_permittivity": 2.2, "refractive_index_at_589_nm": 1.49, "refractive_index_at_589_nm_by_polarisation": {"perpendicular to the ab plane": 1.39, "along a": 1.54, "along b": 1.55}, "birefringence_at_long_wavelengths": 0.15, "birefringence_at_589_nm": 0.158, "abbe_number": 62, "onset_of_direct_absorption_at_1_per_μm_eV": 6.76, "onset_above_band_gap_eV": 0.03, "onset_of_direct_absorption_at_10_per_μm_eV": 7.11, "direct_absorption_at_589_nm_per_μm": 0, "efficiency_of_an_ideal_solar_cell_0.5_μm_thick_by_direct_absorption_percent": 0.0}, "ground_state": {"method": "r²SCAN+rVV10", "program": "dft", "energy_above_hull_meV_per_atom": 0, "magnetic_order": "none"}, "notes_on_the_results": {"notes": ["Every transition is moved up by 1.08 eV, which makes the least direct gap 6.73 eV, as in HSE06. That is also its band gap.", "The transition across r²SCAN+rVV10's least direct gap, at Γ, is allowed: its Kane energy 2|p|²/m is 1.10 eV, as a mean over polarisations.", "Some polarisation reaches 1 per μm at 6.73 eV, and at 7.48 eV all of them do, a spread of 0.75 eV. The first polarisation lies along b and the last nearly perpendicular to the ab plane, 90° apart.", "Up to 14 eV, the mean ε₂, smoothed by 0.1 eV, has peaks of 2.7 at 7.8 eV and 0.62 at 10.3 eV.", "The remaining notes are on the crystal's structure and ground state.", "Its volume ends 6% smaller than in the measured structure from which it began. The calculation leaves out thermal and zero-point expansion."]}, "run_times": {"this_property": ["HSE06 single point with band energies (27 atoms, 30 k-points, bands at 5 k-points): 16 s on 16 vCPUs (AMD EPYC).", "r²SCAN+rVV10 single point with independent-particle optics (27 atoms, 72 k-points, 36-point k-mesh for the optics, 114 bands, k·p interpolation between the k-points): 18 s on 16 vCPUs (AMD EPYC).", "r²SCAN+rVV10 single point with independent-particle optics (27 atoms, 72 k-points, 1 k-point for the optics, 46 empty bands): 11 s on 16 vCPUs (AMD EPYC).", "Together these used 12 vCPU-minutes."]}}